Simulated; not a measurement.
{"formula": "SrPtZn4", "space_group": "P-6m2", "property": "orbital make-up of the electronic states", "method": {"name": "r²SCAN, with Löwdin's projections of the states", "program": "our DFT code", "known_error": "In our tests on 61 crystals, our DFT code and VASP agreed within 0.05 eV on a centre and 1 point on a share nine times in ten, but another choice of orbitals often changes a share by 10 to 60% of itself, and typically moves a centre by 0.1 eV, or by 0.3 for an early metal's d and 0.7 for a metal's p."}, "notes": ["Our DFT code projects the states on free atoms' orbitals, made orthogonal by Löwdin's method, and our own script averages over energy, so counts and shares are approximate.", "A shell's centre is the mean energy of the middle 80% of its filled states, over all its element's atoms, and its marks are the means around their 10% and 90% points. Its count includes its share of the bonds, so a formally empty shell has one too.", "In our tests against measurement (in arXiv:1505.05245 and arXiv:2007.11150), r²SCAN put the d states of Zn and Cd 1.6 to 3.2 eV too high.", "Energies are from the Fermi level, and states are counted down to −12 eV, or −17 for Zn 3d. A shell may have gaps between its marks, so its centre is a mean and needn't be a level. Weight in a distant band can pull a mark far out, and the centre too.", "Densities of states are of both spins, and are converged to about 5%, except beside narrow peaks and in dips. Those at the Fermi level are averaged over about 0.1 eV, so beside a steep edge they take in its tail.", "The empty d shell of Sr is projected on for the shares, and not for the counts.", "The d shell of Sr is wide enough to take in part of the neighbours' states, so its weight at the Fermi level can be too high.", "These states are calculated without spin–orbit coupling, which would split Pt 5d."], "caution": "Some of these results are doubtful; see the notes after them.", "values": {"filled_shells": {"Pt 5d": {"electrons_per_atom": 9.4, "centre_eV": -3.28, "lower_mark_eV": -5.0, "upper_mark_eV": -2.0}, "Zn 3d": {"electrons_per_atom": 10.0, "centre_eV": -7.6, "lower_mark_eV": -8.1, "upper_mark_eV": -7.2}}, "states_at_the_fermi_level_per_eV_per_atom": 0.51, "mean_states_per_eV_per_atom_in_ranges_from_the_fermi_level": {"−1.5 to 0 eV": 0.35, "−0.3 to 0 eV": 0.41, "0 to 0.3 eV": 0.53, "0 to 1.5 eV": 0.37}, "shares_at_the_fermi_level_percent": {"Sr 4d": 30, "Pt 5d": 11, "Zn 3d": 1, "the rest": 57}, "states_at_the_fermi_level_per_eV_per_atom_of_its_element": {"Sr 4d": 0.91, "Pt 5d": 0.34, "Zn 3d": 0.011}}, "structure": {"cell": {"a": 5.477, "c": 4.225}, "sites": [["Sr", "1a", 0, 0, 0], ["Pt", "1c", "1/3", "2/3", 0], ["Zn", "1e", "2/3", "1/3", 0], ["Zn", "3k", 0.4988, 0.5012, 0.5]], "relaxed_in": "r²SCAN", "starting_structure": "a calculated one, made by putting other elements into a structure from the Materials Project or the Crystallography Open Database and relaxing it with the learned potential PET-OMat"}, "ground_state": {"method": "r²SCAN", "program": "our DFT code", "energy_above_hull_meV_per_atom": 44, "magnetic_order": "none"}, "notes_on_the_results": {"notes": ["Within 1.5 eV of the Fermi level the density of states, per eV and atom and averaged over about 0.1 eV, is highest (0.53) at +0.10 eV. It stays above half of that from −1.73 to +1.38 eV, which reaches beyond those 1.5 eV. Within 1.5 eV of the Fermi level it is lowest (0.23) at the upper end of that range.", "The rest of the states lies in shells that aren't named, such as most elements' outer s, or in no orbital, as between the atoms. At the Fermi level it is so large that the named shells are a poor description. Most metals' empty p shells aren't projected on, so their neighbours' counts and shares take in part of that weight."]}, "run_times": {"this_property": ["Our DFT code, r²SCAN single point with density of states, 2 runs (6 atoms, 576 k-points, 3,136-point k-mesh for the density of states): 44 to 46 s each on 4 vCPUs (AMD EPYC).", "Of these, the runs added for the analysis of the shells (methods run: r²SCAN) used 3.1 vCPU-minutes.", "Of these, the runs added for the analysis of the Fermi level (methods run: r²SCAN) used 2.9 vCPU-minutes.", "A calculation may also rest on runs that weren't added for it."]}}